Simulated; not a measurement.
{"formula": "Pt3Cu4Au", "space_group": "I4/mmm", "property": "relaxed structure and formation energy", "method": {"name": "r²SCAN", "program": "dft", "known_error": "On alloys and other crystals with few anions or none in our tests, it missed measured formation enthalpies by 0.05 eV per atom and volumes by 1.5% on average. Its competing phases and elements may have used any of our builds. Put on one zero, their energies agreed within 0.13 meV per atom in nine of ten, but about one magnetic run in fifty ended in another state."}, "notes": ["A learned potential took the relaxation's first steps, and DFT finished it. No distortion of lower symmetry was looked for, except any that an order of spins or orbitals brings, so the crystal may be unstable against one.", "The values with spin–orbit coupling rest on a further run, with no atom moved. All the others leave it out.", "The hull is built from a list of measured and predicted phases of these elements, in the same method. Most of those were relaxed by a learned potential and then loosely by DFT, which in a few left the potential's cell as it was.", "In our tests the cohesive energies of 22 transition metals missed by 0.4 eV per atom on average, and a compound carries its elements' errors in proportion.", "The states at the Fermi level are averaged over about 0.1 eV.", "A label such as Pt1 counts that element's sites, in the structure's order.", "The formation energy is relative to fcc Pt, fcc Cu and fcc Au.", "Our list of phases has no other structure of this formula, so none was compared."], "structure": {"cell": {"a": 3.939, "c": 14.119}, "sites": [["Pt", "2a", 0, 0, 0], ["Pt", "4e", 0, 0, 0.2492], ["Cu", "8g", 0, 0.5, 0.1267], ["Au", "2b", 0, 0, 0.5]], "relaxed_in": "r²SCAN", "before_relaxation": {"source": "a calculated one from the Alexandria database", "space_group": "I4/mmm", "cell": {"a": 3.947, "c": 14.556}, "sites": [["Pt", "2a", 0, 0, 0], ["Pt", "4e", 0, 0, 0.2495], ["Cu", "8g", 0, 0.5, 0.1269], ["Au", "2b", 0, 0, 0.5]]}}, "values": {"formation_energy_eV_per_atom": -0.146, "energy_above_hull_meV_per_atom": 13, "cohesive_energy_eV_per_atom": 4.65, "band_gap_eV": 0.0, "states_at_fermi_level_per_eV_per_atom": 0.36, "unenhanced_sommerfeld_coefficient_mJ_per_K2_per_mol_of_atoms": 0.84, "density_g_per_cm3": 15.71, "volume_Å3_per_atom": 13.69, "magnetic_order": "none", "formation_energy_with_spin_orbit_eV_per_atom": -0.138, "band_gap_with_spin_orbit_eV": 0.0, "states_at_fermi_level_with_spin_orbit_per_eV_per_atom": 0.44, "dimensions_of_bonding": 3, "is_polar": false, "nearest_neighbours_Å": {"Pt–Cu": 2.62, "Cu–Au": 2.66}, "neighbours": {"Pt1": "8 Cu at 2.66 Å and 4 Au at 2.79 Å [cuboctahedron]", "Pt2": "8 Cu (4 at 2.62 and 4 at 2.64 Å) and 4 Pt at 2.79 Å [cuboctahedron]", "Cu": "6 Pt (2 at 2.62, 2 at 2.64 and 2 at 2.66 Å), 2 Au at 2.66 Å and 4 Cu at 2.79 Å [cuboctahedron]", "Au": "8 Cu at 2.66 Å and 4 Pt at 2.79 Å [cuboctahedron]"}, "shortest_distances_of_other_pairs_Å": {"Au–Au": 3.94}, "lowest_mixture_of_other_formulas": [{"formula": "PtCu", "space_group": "R-3m", "share_of_atoms": 0.5, "formation_energy_eV_per_atom": -0.184, "structure_is_from": "the Materials Project"}, {"formula": "PtCu2Au", "space_group": "Cmmm", "share_of_atoms": 0.5, "formation_energy_eV_per_atom": -0.135, "structure_is_from": "Alexandria"}], "energy_above_that_mixture_meV_per_atom": 13}, "notes_on_the_results": {"notes": ["No lower state came from starting with parallel spins."]}, "run_times": {"relaxation_and_ground_state": ["The learned potential PET-MAD, first guess at the structure, which DFT may not use (8 atoms): 10 s on 4 vCPUs (AMD EPYC).", "r²SCAN single point, 5 runs (8 atoms): from 8 s (400 k-points, light settings) to 17 s (400 k-points, spin-polarised, light settings) on 4 vCPUs (AMD EPYC), summing to 59 s.", "r²SCAN relaxation (8 atoms, 400 k-points, 5 steps): 13 s on 4 vCPUs (AMD EPYC).", "r²SCAN single point with band energies (8 atoms, 400 k-points, bands at 184 k-points): 31 s on 4 vCPUs (AMD EPYC).", "r²SCAN single point with density of states (8 atoms, 243 k-points, 1,944-point k-mesh for the density of states): 17 s on 4 vCPUs (AMD EPYC).", "r²SCAN+SOC single point with density of states (8 atoms, 243 k-points, 1,944-point k-mesh for the density of states): 19 s on 16 vCPUs (AMD EPYC).", "Together these used 14 vCPU-minutes."]}}